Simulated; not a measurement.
{"formula": "Y4IrAg3", "space_group": "P4/mmm", "property": "electric field gradients and quadrupole couplings", "method": {"name": "r²SCAN", "program": "dft", "known_error": "In our tests on 74 crystals, 83 quadrupole couplings of various elements lay typically 10% from the measured ones, and within 25% four times in five, though small ones can be far off."}, "notes": ["Spin–orbit coupling is left out, which can move the gradients at and beside Ir. In our tests it moved some heavy elements' by next to nothing, and Bi's in Bi₂Se₃ by over half."], "caution": "Some of these results are doubtful; see the notes after them.", "values": {"sites": null}, "structure": {"cell": {"a": 3.539, "c": 14.541}, "sites": [["Y", "2g", 0, 0, 0.1122], ["Y", "2g", 0, 0, 0.3716], ["Ir", "1c", 0.5, 0.5, 0], ["Ag", "1d", 0.5, 0.5, 0.5], ["Ag", "2h", 0.5, 0.5, 0.2449]], "relaxed_in": "r²SCAN", "starting_structure": "a calculated one from the Alexandria database"}, "ground_state": {"method": "r²SCAN", "program": "dft", "energy_above_hull_meV_per_atom": 27, "magnetic_order": "none"}, "notes_on_the_results": {"notes": ["The gradients are for atoms at rest. Vzz is the tensor's principal value of largest size, in 10²¹ V/m², and η its asymmetry. C_Q is the size of eQVzz/h, for ¹⁹¹Ir, which has spin 3/2 and Q = +816 mb (Stone, IAEA, INDC(NDS)-0833, 2021). A site's number counts its element's sites in the structure's order. None is given as a value, since a gradient at Ir didn't settle.", "The gradient at Ir didn't settle, since its Vzz of about −1.15 changes by 0.95 on a coarser mesh of k-points.", "Vzz at other sites: Y1 +1.02, Y2 −1.69, Ag1 −0.39, Ag2 +0.10. Vzz at Ag is unsure, since it changes much with the k-points.", "At another element's site that isn't called unsure, a coarser mesh of k-points may change the gradient by up to a quarter, or by 0.04 × 10²¹ V/m² where it is small.", "The remaining notes are on the crystal's structure and ground state.", "The crystal lies 27 meV per atom above another structure of this formula, one built by analogy with a form of Y₄Ag₃In, in space group R-3m."]}, "run_times": {"this_property": ["r²SCAN single point with electric field gradients (8 atoms, 2,048 k-points, 800 eV cutoff): 36 s on 16 vCPUs (AMD EPYC).", "r²SCAN single point with electric field gradients (8 atoms, 972 k-points, 800 eV cutoff): 62 s on 4 vCPUs (Intel Xeon).", "Together these used 14 vCPU-minutes."]}}